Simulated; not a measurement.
{"formula": "Y2RhIrIn4", "space_group": "Amm2", "property": "orbital make-up of the electronic states", "method": {"name": "r²SCAN, with Löwdin's projections of the states", "program": "our DFT code", "known_error": "In our tests on 61 crystals, our DFT code and VASP agreed within 0.05 eV on a centre and 1 point on a share nine times in ten, but another choice of orbitals often changes a share by 10 to 60% of itself, and typically moves a centre by 0.1 eV, or by 0.3 for an early metal's d and 0.7 for a metal's p."}, "notes": ["Our DFT code projects the states on free atoms' orbitals, made orthogonal by Löwdin's method, and our own script averages over energy, so counts and shares are approximate.", "A shell's centre is the mean energy of the middle 80% of its filled states, over all its element's atoms, and its marks are the means around their 10% and 90% points. Its count includes its share of the bonds, so a formally empty shell has one too.", "Energies are from the Fermi level, and states are counted down to −12 eV, or −17 for Y 4d, In 5s and In 5p. A shell may have gaps between its marks, so its centre is a mean and needn't be a level. Weight in a distant band can pull a mark far out, and the centre too.", "Densities of states are of both spins, and are converged to about 5%, except beside narrow peaks and in dips. Those at the Fermi level are averaged over about 0.1 eV, so beside a steep edge they take in its tail.", "The rest of the states lies in shells that aren't named, such as most elements' outer s, or in no orbital, as between the atoms. Most metals' empty p shells aren't projected on, so their neighbours' counts and shares take in part of that weight.", "The d shell of Y is wide enough to take in part of the neighbours' states, so its weight in the filled states and at the Fermi level can be too high.", "These states are calculated without spin–orbit coupling, which would split In 5p and Ir 5d."], "structure": {"cell": {"a": 7.875, "b": 4.331, "c": 10.201}, "sites": [["Y", "2a", 0, 0, 0], ["Y", "2b", 0.5, 0, 0.1392], ["Rh", "2a", 0, 0, 0.2847], ["Ir", "2b", 0.5, 0, 0.8486], ["In", "4c", 0.198, 0, 0.7114], ["In", "4c", 0.2994, 0, 0.4241]], "relaxed_in": "r²SCAN", "starting_structure": "a calculated one from the Open Quantum Materials Database"}, "values": {"filled_shells": {"Y 4d": {"electrons_per_atom": 2.0, "centre_eV": -2.5, "lower_mark_eV": -6.2, "upper_mark_eV": -0.3}, "Rh 4d": {"electrons_per_atom": 8.5, "centre_eV": -2.31, "lower_mark_eV": -3.7, "upper_mark_eV": -1.1}, "Ir 5d": {"electrons_per_atom": 8.2, "centre_eV": -2.43, "lower_mark_eV": -4.0, "upper_mark_eV": -1.1}, "In 5s": {"electrons_per_atom": 1.1, "centre_eV": -6.15, "lower_mark_eV": -8.4, "upper_mark_eV": -2.2}, "In 5p": {"electrons_per_atom": 2.2, "centre_eV": -3.02, "lower_mark_eV": -6.7, "upper_mark_eV": -0.5}}, "states_at_the_fermi_level_per_eV_per_atom": 0.55, "mean_states_per_eV_per_atom_in_ranges_from_the_fermi_level": {"−1.5 to 0 eV": 0.59, "−0.3 to 0 eV": 0.52, "0 to 0.3 eV": 0.54, "0 to 1.5 eV": 0.38}, "shares_at_the_fermi_level_percent": {"In 5p": 39, "Y 4d": 32, "Ir 5d": 9, "Rh 4d": 9, "In 5s": 4, "the rest": 8}, "states_at_the_fermi_level_per_eV_per_atom_of_its_element": {"Y 4d": 0.7, "Rh 4d": 0.38, "Ir 5d": 0.4, "In 5s": 0.047, "In 5p": 0.43}}, "ground_state": {"method": "r²SCAN", "program": "our DFT code", "energy_above_hull_meV_per_atom": 2, "magnetic_order": "none"}, "notes_on_the_results": {"notes": ["Within 1.5 eV of the Fermi level the density of states, per eV and atom and averaged over about 0.1 eV, is highest (0.75) at −1.20 eV. Within 1.5 eV of the Fermi level it is lowest (0.23) at +1.15 eV."]}, "run_times": {"this_property": ["Our DFT code, r²SCAN single point with density of states (8 atoms, 405 k-points, 2,601-point k-mesh for the density of states): 40 s on 16 vCPUs (AMD EPYC)."]}}